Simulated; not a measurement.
{"formula": "NiSbP", "space_group": "P2_1/c", "property": "plasma frequency and Fermi velocity", "method": {"name": "r²SCAN", "program": "The DFT code and BoltzTraP2 26.3.1", "known_error": "In our tests on 28 metals, its plasma frequencies missed the measured ones by 13% in the median and were mostly too high, most of all in the magnets Fe and FeSn, at 1.7 and 2.6 times the measured."}, "notes": ["BoltzTraP2 interpolated the bands from 5764 irreducible k-points. The sums over the Fermi surface are at 300 K, without spin–orbit coupling. The plasma frequency is Drude's, unscreened. All electrons are taken to have one mean free path λ, which isn't calculated. Correlations that make electrons heavier are left out."], "structure": {"cell": {"a": 6.036, "b": 5.889, "c": 6.056, "beta": 105.58}, "sites": [["Ni", "4e", 0.2212, 0.0203, 0.2374], ["Sb", "4e", 0.3448, 0.6253, 0.1517], ["P", "4e", 0.1373, 0.1383, 0.8649]], "relaxed_in": "r²SCAN", "starting_structure": "a calculated one from the Alexandria database"}, "values": {"plasma_frequency_eV": 3.36, "rms_fermi_velocity_1e5_m_per_s": 4.43, "resistivity_times_mean_free_path_1e-16_ohm_m2": 20.9, "lowest_plasma_frequency_eV": 3.0, "highest_plasma_frequency_eV": 3.74, "resistivity_times_mean_free_path_along_best_axis_1e-16_ohm_m2": 18.8, "resistivity_times_mean_free_path_along_worst_axis_1e-16_ohm_m2": 24.4}, "ground_state": {"method": "r²SCAN", "program": "dft", "energy_above_hull_meV_per_atom": 71, "magnetic_order": "none"}, "notes_on_the_results": {"notes": ["The plasma frequency is 3.74 eV at 9° from [101], 3.29 along b and 3.00 at 8° from [10−1], with a root mean square of 3.36. On their own k-mesh, these sums have 0.38 states per eV and atom at the Fermi level.", "The resistivity times λ is 18.8 × 10⁻¹⁶ Ω m² at 2° from [101], 20.2 along b and 24.4 at 2° from [10−1], with a harmonic mean of 20.9."]}, "run_times": {"this_property": ["r²SCAN single point with band energies, 14 runs (12 atoms, 240 k-points): from 12 s (bands at 113 k-points) to 69 s (bands at 1,153 k-points) on 16 vCPUs, summing to 9.0 min.", "BoltzTraP2, band interpolation and Boltzmann transport, 4 runs (12 atoms): from 7 s (7 bands, 113 irreducible k-points) to 33 s (8 bands, 2,120 irreducible k-points) on 4 vCPUs (AMD EPYC), summing to 58 s.", "BoltzTraP2, band interpolation and Boltzmann transport (12 atoms, 8 bands, 5,764 irreducible k-points): 1.7 min on 32 vCPUs (AMD EPYC).", "Together these used 3.4 vCPU-hours."]}}